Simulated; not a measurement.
{"formula": "NaTlF4", "space_group": "P3_121", "property": "lattice thermal conductivity", "of": {"temperature_K": 600}, "method": {"name": "the phonons' Boltzmann equation with three-phonon, four-phonon and isotope scattering, and wave-like tunnelling between branches, on forces from r²SCAN", "program": "The DFT code, phono3py 4.13 and FourPhonon 1.3, with our own scripts for the force constants", "known_error": "In our tests near 300 K, some in PBEsol, crystals that were too anharmonic for this method or had imaginary modes came out at 0.3 to 4 times the measured value."}, "notes": ["The crystal is taken as perfectly ordered, and any mixing of its elements on one kind of site, as in a solid solution, would usually lower the conductivity, and greatly if their masses differ widely.", "An element's sites are numbered in the order in which the structure lists them.", "Wavevectors q are in the reciprocal axes of the conventional cell.", "The vibrations are calculated without spin–orbit coupling, which can shift them with such heavy atoms.", "The remaining notes are on the crystal's structure and ground state.", "The gap of a halide in r²SCAN is typically 25 to 35% too narrow, by our tests."], "caution": "Some of these results are doubtful; see the notes after them.", "structure": {"cell": {"a": 7.622, "c": 9.476}, "sites": [["Na", "6c", 0.1703, 0.5023, 0.3227], ["Tl", "3a", 0.1733, 0, "1/3"], ["Tl", "3a", 0.66, 0, "1/3"], ["F", "6c", 0.0051, 0.155, 0.4148], ["F", "6c", 0.0208, 0.6902, 0.4207], ["F", "6c", 0.1466, 0.4822, 0.5732], ["F", "6c", 0.1845, 0.4881, 0.072]], "relaxed_in": "r²SCAN", "starting_structure": "a calculated one from the Materials Cloud three-dimensional crystals database, as copied in the data set Massive Atomic Diversity"}, "values": {"conductivity_W_per_m_K": null}, "ground_state": {"method": "r²SCAN", "program": "dft", "energy_above_hull_meV_per_atom": 0, "magnetic_order": "none"}, "notes_on_the_results": {"notes": ["The conductivity isn't settled, since in displacements as large as thermal motion's at 600 K the cubic forces are 30.7% of the harmonic ones, and we trust force constants of the lattice at rest only up to 30%. The fitted force constants give no imaginary phonon.", "Its phonons' widths are on average 29.4% of their frequencies, counting none as over 100%, where we trust this perturbation theory only up to 8%. The solution itself came to 0.95 W/(m K), as a mean over directions. That and the figures below may be far off, and count as no values. In our tests, crystals that were too anharmonic mostly came out at 0.4 to 0.9 times their measured conductivities, but CuI at 4 times. The force constants were fitted to the forces in 48 randomly displaced supercells, with Born charges found by perturbation theory with r²SCAN.", "By direction, the solution came to 0.91 W/(m K) in the plane of a and b, and 1.02 along c.", "The heat capacity is 3.03 MJ/(m³ K). In displacements as large as classical thermal motion's, the cubic forces are 31% of the harmonic ones. The strongest bonds set that figure, which says little of a loosely held atom. Over all the modes, most of which carry little heat, the phonons' widths are on average 29.4% of their frequencies. Four-phonon collisions make 21% of the scattering of those that carry the heat.", "Half of the heat is carried by phonons below 31 cm⁻¹, and nine tenths below 120, in a spectrum that reaches 466. Half is carried by free paths of over 4.7 nm, in modes that hold 0.26% of the heat capacity. Half is carried by phonons that are faster than 2.2 km/s, and half by those that live longer than 1.6 ps. These medians follow whichever modes still carry the heat, so more scattering can raise them.", "By frequency, in steps of 25 cm⁻¹ from zero, the shares of the heat are 39, 43, 5, 2, 1, 2, 1, 1, 1 and 1%, with 4% above 250. By branch, counted from the lowest at each wavevector, the first 6 carry 26, 36, 18, 2, 1 and 1%, and the other 102 together 14%.", "These are the 8 modes with the largest shares of the heat on this mesh of 125 wavevectors, each with its number of equivalent wavevectors, its frequency, speed and lifetime, and their joint share: branch 2 at q = (1/5, 0, 0), ×6, 24 cm⁻¹, 2.3 km/s, 4.5 ps, 10.9%; branch 3 at q = (1/5, 0, 0), ×6, 40 cm⁻¹, 3.7 km/s, 1.4 ps, 8.6%; branch 2 at q = (0, 0, 1/5), ×2, 17 cm⁻¹, 2.3 km/s, 13 ps, 7.4%; branch 1 at q = (0, 0, 1/5), ×2, 17 cm⁻¹, 2.4 km/s, 12 ps, 7.2%; branch 2 at q = (1/5, 0, 1/5), ×6, 30 cm⁻¹, 2.3 km/s, 3.5 ps, 6.8%; branch 1 at q = (1/5, 0, 0), ×6, 21 cm⁻¹, 2.1 km/s, 2.9 ps, 5.8%; branch 3 at q = (1/5, 0, 1/5), ×6, 46 cm⁻¹, 3.2 km/s, 1.0 ps, 3.6%; branch 1 at q = (1/5, 0, 1/5), ×6, 24 cm⁻¹, 2.2 km/s, 2.0 ps, 3.6%. The modes nearest Γ also stand for the longer waves that the mesh misses, so their shares, and those of the lowest frequencies, depend on the mesh. The four-phonon rates are sampled at random, so the lifetime and share of a mode that is scattered mostly that way can be far off.", "It would be 5% higher without four-phonon scattering, the same with one isotope of each element, and the same by relaxation times. Tunnelling between modes gives 80% of it, or 0.76 W/(m K), which is left out of the shares of the heat above. Our own correction for the longest sound waves, which phono3py's mesh samples poorly, gives 4% of the conductivity. In grains of 100 nm, whose walls scatter every phonon, it is 0.93 W/(m K), or 98% as much. That includes 0.76 W/(m K) of tunnelling, which was calculated again with the walls' scattering added to the modes' widths. Of the heat in those grains, tunnelling aside, half is carried below 33 cm⁻¹ and nine tenths below 135, and the lowest three branches carry 80%. With tunnelling, the conductivity within such a grain is 0.90 W/(m K) along a, 0.90 along b and 0.99 along c. Tunnelling isn't calculated again for the mean values without four-phonon scattering and with one isotope of each element, but is held at 0.76 W/(m K).", "By the fitted force constants, the lowest optical mode at Γ is 59 cm⁻¹, with 64% of its kinetic energy on Tl (42% on Tl1 and 21% on Tl2) and 33% on F (15% on F1); and the lowest mode of the waves that double the cell, at A, is 40 cm⁻¹, moving the atoms mostly perpendicular to c, with 73% of its kinetic energy on Tl (37% on Tl1 and 36% on Tl2) and 21% on F. A mode can be low because its atoms are heavy, so these shares needn't show which atom is held most loosely.", "At 600 K its phonons are strongly damped. Heat then also shifts their frequencies, which is left out, and can change the value by a third or more.", "A separate calculation of its harmonic spectrum, by frozen waves, found no imaginary mode at its own wavevectors."]}, "run_times": {"this_property": ["Drawing of randomly displaced supercells: 3 s on 4 vCPUs (AMD EPYC).", "r²SCAN single point, 48 runs: from 6 s (144 atoms, 1 k-point) to 50 s (180 atoms, 6 k-points) on 16 vCPUs (AMD EPYC), summing to 14 min.", "r²SCAN single point, 4 runs (108 atoms, 1 k-point): 19 to 20 s each on 4 vCPUs (AMD EPYC), summing to 79 s.", "r²SCAN DFPT permittivity and Born charges with their ground state (36 atoms, 18 k-points, further k-points of its own for the field's response): 37 s on 16 vCPUs (AMD EPYC).", "phono3py and FourPhonon, phonon Boltzmann transport with three-phonon scattering and randomly sampled four-phonon processes, after a fit of force constants to given forces (36 atoms, 125 three-phonon q-points): 7.8 min on 16 vCPUs (AMD EPYC).", "Together these used 6.2 vCPU-hours."]}}